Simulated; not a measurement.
{"formula": "Np3PS2", "space_group": "Immm", "property": "band gap", "method": {"name": "HSE06, without phonons or spin–orbit coupling", "program": "dft", "known_error": "In our tests HSE06 left no gap in two magnets that are measured to have one of about 1 eV or more."}, "notes": ["The calculation keeps the crystal's symmetry, so it could miss a gap that needs orbitals or charges to order, or atoms to pair.", "The remaining notes are on the crystal's structure and ground state.", "A partly filled 5f shell has several states in r²SCAN, and a calculation can end in one that is up to 0.1 eV per atom above the lowest, with another gap and another ranking of the magnetic orders. In our tests, r²SCAN's volumes for metals with moments on uranium, plutonium or americium ran from 6% too small to 15% too large.", "The ground state's moments on neptunium are the spins alone, without the orbital moments that spin–orbit coupling brings. The real moments on neptunium, and their order, may be quite different, and in many such metals they vanish.", "DFT can miss strong correlation in the 5f bands of neptunium, so the real states at the Fermi level may be quite different.", "r²SCAN can give a metal moments that are too large, or that the real one lacks, and can choose the wrong order."], "caution": "The crystal's structure or ground state is in some doubt; see the notes after the results.", "structure": {"cell": {"a": 4.062, "b": 5.701, "c": 11.982}, "sites": [["Np", "2a", 0, 0, 0], ["Np", "4i", 0, 0, 0.3351], ["P", "2d", 0.5, 0, 0.5], ["S", "4j", 0.5, 0, 0.1671]], "relaxed_in": "r²SCAN", "starting_structure": "a calculated one from the Alexandria database"}, "values": {"band_gap_eV": 0.0}, "ground_state": {"method": "r²SCAN", "program": "dft", "energy_above_hull_meV_per_atom": 0, "band_gap_eV": 0.0, "band_gap_with_spin_orbit_eV": 0.0, "magnetic_order": "antiferromagnetic"}, "notes_on_the_results": {"notes": ["The remaining notes are on the crystal's structure and ground state.", "In its magnetic order, a distortion shifts atoms by up to 0.03 Å, which is averaged out in the structure that is given."]}, "run_times": {"this_property": ["HSE06 single point with band energies (12 atoms, 54 k-points, bands at 13 k-points, spin-polarised): 69 min on 16 vCPUs (Intel Xeon).", "PBEsol+U single point, 3 runs (12 atoms, 15 k-points, spin-polarised): 19 s to 1.7 min each on 4 vCPUs (Intel Xeon), summing to 3.5 min.", "PBEsol+U search for the lowest filling of the orbitals (12 atoms, 15 k-points, spin-polarised, light settings): 2.5 min on 4 vCPUs (Intel Xeon).", "HSE06 single point with band energies, with its SCF unconverged, 2 runs (12 atoms, 54 k-points, bands at 13 k-points, spin-polarised): 3.8 to 4.4 min each on 16 vCPUs.", "Together these used 21 vCPU-hours."]}}